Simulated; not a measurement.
{"formula": "CrNbI6", "space_group": "Cm", "property": "refractive index and optical absorption", "method": {"name": "r²SCAN+U+rVV10 by independent particles, moved to HSE06's gap, without excitons, local fields, phonons or spin–orbit coupling", "program": "dft", "known_error": "We have no test on magnets, and in our tests on 54 other crystals with direct gaps over 1.2 eV, it missed the refractive index measured below the gap by 3% on average."}, "notes": ["Spin–orbit coupling, which is left out, may change the gap and this spectrum.", "HSE06 can hold up moments and open a false gap in a compound that is really a metal, as many with one d electron or a mixed valence are.", "The onsets share the error of HSE06's gap. In our tests on 44 magnetic insulators of 3d metals, HSE06 missed the measured gap, mostly an edge of absorption, by 0.7 eV on average, and was usually too wide.", "The remaining notes are on the crystal's structure and ground state.", "r²SCAN+U+rVV10 can choose the wrong magnetic order, or give one to a crystal that really has none."], "caution": "Some of these results are doubtful; see the notes after them.", "values": {"refractive_index_at_long_wavelengths": 2.83, "electronic_permittivity": 8.01, "refractive_index_at_589_nm": 2.86, "refractive_index_at_589_nm_by_polarisation": {"at 43° from a": 2.56, "along b": 2.75, "at 44° from c": 3.23}, "birefringence_at_long_wavelengths": 0.844, "birefringence_at_589_nm": 0.664, "abbe_number": null, "onset_of_direct_absorption_at_1_per_μm_eV": 0.84, "onset_above_band_gap_eV": 0.06, "onset_of_direct_absorption_at_10_per_μm_eV": 0.94, "direct_absorption_at_589_nm_per_μm": 9.0, "efficiency_of_an_ideal_solar_cell_0.5_μm_thick_by_direct_absorption_percent": 21.1}, "structure": {"cell": {"a": 7.105, "b": 12.298, "c": 6.659, "beta": 90.99}, "sites": [["Cr", "2a", 0, 0, 0], ["Nb", "2a", 0.0093, 0, 0.4729], ["I", "2a", 0.3194, 0, 0.7287], ["I", "2a", 0.6777, 0, 0.2392], ["I", "4b", 0.1641, 0.1618, 0.2264], ["I", "4b", 0.3496, 0.3445, 0.7386]], "relaxed_in": "r²SCAN+U+rVV10 (U = 1 eV on Cr)", "starting_structure": "a calculated one, made by putting other elements into a structure from the Materials Project or the Crystallography Open Database and relaxing it with the learned potential PET-OMat"}, "ground_state": {"method": "r²SCAN+U+rVV10", "program": "dft", "energy_above_hull_meV_per_atom": 58, "magnetic_order": "antiferromagnetic"}, "notes_on_the_results": {"notes": ["Every transition is moved up by 0.58 eV, which makes the least direct gap 0.84 eV, as in HSE06. The band gap in HSE06 is 0.78 eV, and without phonons nothing is absorbed between the two.", "The transition across r²SCAN+U+rVV10's least direct gap is weak: its Kane energy 2|p|²/m is 0.06 eV, as a mean over polarisations. The first transition at that point whose mean Kane energy is 1 eV or more lies 2.33 eV higher. But absorption is strong just above that gap, so the transition across the least direct gap doesn't describe the edge.", "The polarisations' onsets lie close together: their spread, from where one reaches 1 per μm to where all do, is 0.07 eV.", "Up to 8 eV, the mean ε₂, smoothed by 0.1 eV, has peaks of 8.0 at 1.1 eV, 6.0 at 2.5 eV and 4.7 at 5.2 eV.", "Light of 589 nm lies above the direct gap, so the index there is the real part of a complex one, which we haven't tested and which can change fast with the wavelength. The mean index doesn't rise from 656 nm to 486, where it is 2.84 and 2.75, so it has no Abbe number.", "Sunlight (AM1.5G) offers 55.6 mA/cm² above the band gap of 0.78 eV, of which a film 500 nm thick on a mirror, with no reflection at its front, absorbs 46.2 by direct transitions. With only the radiative loss of a perfect absorber with that gap, a film's efficiency would be 21.1%. That is as uncertain as the absorption near the edge.", "The shift exceeds the gap that it corrects, so the strength of the absorption near the edge is uncertain. Where that absorption is strong, the index is uncertain too, even at long wavelengths. In a magnet one shift for all transitions is crude, and those within an ion's own shell, which colour many such crystals, are missing. Local fields would lower the index and the absorption most for light polarised perpendicular to its chains. If p, d or f levels of I form a band edge, spin–orbit coupling mixes them, which can brighten a weak or forbidden transition, though not one that parity forbids.", "The remaining notes are on the crystal's structure and ground state.", "The crystal's relaxation began in space group P-31m with 8 atoms in the primitive cell, and didn't keep that symmetry.", "Against the structure on which the magnetic orders were first compared, the lowest one's relaxation strains the crystal by up to 1.0% and shifts atoms by up to 0.11 Å.", "The crystal has moments on Nb, which has no U, and in our tests on such compounds so narrow a gap in r²SCAN+U+rVV10 was typically a seventh of HSE06's."]}, "run_times": {"this_property": ["HSE06 single point with band energies, 3 runs (16 atoms, 18 k-points, spin-polarised): from 2.1 min (bands at 8 k-points) to 3.3 min (bands at 7 k-points) on 32 vCPUs (Intel Xeon), summing to 7.7 min.", "PBEsol+U single point, 6 runs (16 atoms, 6 k-points, spin-polarised): 34 to 66 s each on 4 vCPUs (Intel Xeon), summing to 5.0 min.", "PBEsol+U search for the lowest filling of the orbitals (16 atoms, 6 k-points, spin-polarised, light settings): 3.3 min on 4 vCPUs (Intel Xeon).", "r²SCAN+U+rVV10 single point with independent-particle optics (16 atoms, 75 k-points, 248 bands, k·p interpolation between the k-points, spin-polarised): 4.1 min on 16 vCPUs (Intel Xeon).", "r²SCAN+U+rVV10 single point with independent-particle optics (16 atoms, 75 k-points, 1 k-point for the optics, 42 empty bands, spin-polarised): 2.5 min on 16 vCPUs (Intel Xeon).", "Together these used 6.4 vCPU-hours."]}}